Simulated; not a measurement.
{"formula": "Zr10Ga6N", "space_group": "P-31m", "property": "surface energy and work function", "of": {"face": "(1 0 -1 1)", "termination": "Zr, with ZrGa at 0.58 Å beneath it as cut"}, "method": {"name": "r²SCAN on a slab", "program": "dft", "known_error": "In our r²SCAN tests, work functions were 0.2 eV too low on average and up to 0.7 (37 faces of 16 crystals), and five elements' mean surface energies within 21% of measurement; compounds' are untested."}, "notes": ["The surface stress is rough: in our test on one face of a metal, it went from 0.8 to 1.9 N/m with the mesh and the thickness.", "The slab is bare and stoichiometric. A learned potential (PET-OMat) chose its cut and starting positions, from which r²SCAN relaxed it. A reconstruction may have been missed, and no other thickness was tried."], "structure": {"cell": {"a": 8.08, "c": 5.714}, "sites": [["Zr", "2c", "1/3", "2/3", 0], ["Zr", "2d", "1/3", "2/3", 0.5], ["Zr", "6k", 0.2333, 0, 0.2387], ["Ga", "6k", 0.3972, 0, 0.7453], ["N", "1a", 0, 0, 0]], "relaxed_in": "r²SCAN", "starting_structure": "a guess, made by putting other elements into another crystal's structure, and relaxing or resizing it with learned potentials", "slab": {"atoms": 51, "thickness_A": 13.3, "surface_cell": {"a": 8.08, "b": 9.9, "gamma": 65.9}}}, "values": {"surface_energy_J_per_m2": 1.87, "work_function_eV": 3.48, "tensile_surface_stress_averaged_over_directions_N_per_m": 1.1, "outer_atoms_move_out_from_slab_middle_A": {"Zr": -0.33}}, "ground_state": {"method": "r²SCAN", "program": "dft", "energy_above_hull_meV_per_atom": 7, "magnetic_order": "none"}, "notes_on_the_results": {"notes": ["The cut breaks 24.7 Zr–Ga (2.80 to 3.18 Å) and 24.7 Zr–Zr (2.86 to 3.53 Å) bonds per nm², besides 1.4 Ga–Ga (3.26 Å) contacts, for the two new faces together.", "Another cut of this face gives 1.97 J/m²."]}, "run_times": {"this_property": ["The learned potential PET-OMat, first guess at the structure, which DFT may not use (17 atoms): 8 s on 4 vCPUs (AMD EPYC).", "The learned potential PET-OMat, screening and relaxations of candidate slabs, 4 runs (at most 112 atoms): from 59 s (1 face) to 5.2 min (13 faces) on 16 vCPUs, summing to 9.3 min.", "r²SCAN relaxation in a fixed cell, 5 runs (cell with vacuum): from 43 s (34 atoms, 25 k-points, 5 steps) to 2.7 min (51 atoms, 20 k-points, 7 steps) on 16 vCPUs (Intel Xeon), summing to 8.2 min.", "r²SCAN single point, 9 runs: from 24 s (17 atoms, 588 k-points) to 2.6 min (51 atoms, 42 k-points, cell with vacuum) on 16 vCPUs, summing to 12 min.", "Together these used 7.9 vCPU-hours.", "These runs were for 5 cuts of its faces together."]}}